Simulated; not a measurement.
{"formula": "Sb2Se", "space_group": "C2/m", "property": "electric field gradients and quadrupole couplings", "method": {"name": "r²SCAN+rVV10", "program": "dft", "known_error": "In our tests on 74 crystals, 83 quadrupole couplings of various elements lay typically 10% from the measured ones, and within 25% four times in five, though small ones can be far off."}, "notes": ["The gradients are for atoms at rest. Vzz is the tensor's principal value of largest size. A coupling is the size of eQVzz/h, for the isotope's tabulated quadrupole moment Q (Stone, IAEA, INDC(NDS)-0833, 2021). A site's number counts its element's sites in the structure's order.", "Spin–orbit coupling is left out, which can move the gradients at and beside Sb. In our tests it moved some heavy elements' by next to nothing, and Bi's in Bi₂Se₃ by over half."], "caution": "Some of these results are doubtful; see the notes after them.", "values": {"sites": {"Sb1": {"Vzz_1e21_V_per_m2": -33.6, "asymmetry": 0.01, "Vzz_axis": "towards a neighbouring Sb", "isotope": "121Sb", "quadrupole_coupling_size_MHz": 441, "highest_NQR_line_MHz": 132}, "Sb2": {"Vzz_1e21_V_per_m2": 17.1, "asymmetry": 0.31, "Vzz_axis": "towards a neighbouring Se", "isotope": "121Sb", "quadrupole_coupling_size_MHz": 224, "highest_NQR_line_MHz": 66.0}, "Sb3": {"Vzz_1e21_V_per_m2": 10.3, "asymmetry": 0.58, "Vzz_axis": "along its bonds to Sb and Se", "isotope": "121Sb", "quadrupole_coupling_size_MHz": 135, "highest_NQR_line_MHz": 38.2}, "Se": {"Vzz_1e21_V_per_m2": 15.2, "asymmetry": 0.23}}}, "structure": {"cell": {"a": 12.671, "b": 4.177, "c": 7.279, "beta": 121.47}, "sites": [["Sb", "2a", 0, 0, 0], ["Sb", "2d", 0, 0.5, 0.5], ["Sb", "4i", 0.1747, 0, 0.8291], ["Se", "4i", 0.3582, 0, 0.701]], "relaxed_in": "r²SCAN+rVV10", "starting_structure": "a calculated one from the Alexandria database"}, "ground_state": {"method": "r²SCAN+rVV10", "program": "dft", "energy_above_hull_meV_per_atom": 75, "magnetic_order": "none"}, "notes_on_the_results": {"notes": ["By Löwdin's projections, Sb1's p orbital along the axis of Vzz holds 1.12 electrons, and the two across it 0.82 each on average; Sb2's p orbital along the axis of Vzz holds 0.88 electrons, and the two across it 1.06 each on average; Sb3's p orbital along the axis of Vzz holds 0.97 electrons, and the two across it 1.06 each on average. These counts move charge from anions to cations, so they compare only between sites with like neighbours, and to about 0.03 electron. In our tests such counts followed large changes of a gradient, but not always those of about 10%.", "At Se, a coarser mesh of k-points may change the gradient by up to a quarter, or by 0.04 × 10²¹ V/m² where it is small.", "The remaining notes are on the crystal's structure and ground state.", "Another structure of this formula, one built by analogy with a form of Sb₂Te, in space group P-3m1, whose strongest bonds, judged by their lengths, form layers, lies 53 meV per atom below the crystal."]}, "run_times": {"this_property": ["r²SCAN+rVV10 single point with electric field gradients, 2 runs (6 atoms): 15 s (1,215 k-points) and 25 s (2,400 k-points) on 16 vCPUs (AMD EPYC).", "r²SCAN+rVV10 single point (6 atoms, 576 k-points): 13 s on 16 vCPUs (AMD EPYC).", "Together these used 14 vCPU-minutes."]}}